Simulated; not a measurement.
{"formula": "MgAg5Zn6", "space_group": "Immm", "property": "optical response and colour of a metal", "method": {"name": "r²SCAN", "program": "dft", "known_error": "In our tests on 21 metals, its reflectance near 633 nm missed the measured one by 4 percentage points in the median, but by 19 to 28 in copper, TiN and AuAl₂, and in an earlier test by 38 in VN."}, "notes": ["The spectrum is that of independent particles, without local fields or spin–orbit coupling. The free electrons' damping isn't calculated, but taken as 0.1 eV. The transitions between bands are smeared by 0.1 eV, and their lifetimes, which would smooth peaks and dips, are left out.", "A reflectance is a flat surface's at normal incidence, and the colour is that of its mirror reflection in daylight. They and ε are means over polarisations. The film is free-standing and has that mean ε, and the sunlight is AM1.5G. The sphere is far smaller than the wavelength, and a value for a range is a mean over photon energy. The dip is the lowest clear local minimum from 390 to 750 nm, and its place is only rough.", "r²SCAN puts the filled d bands of Ag too high, so any transitions from them begin too low, in a true metal by some tenths of an eV.", "The lowest plasmon is taken as the first energy at which ε₁ rises through zero with an ε₂ under 2, or under 5 if that zero is sharp. The strongest peak of energy loss can lie far higher. Over 8 eV ε₁ often grazes zero, so the plasmon can be many eV wide, and another zero could have counted. Its energy hasn't been tested against measurement."], "values": {"unscreened_plasma_energy_of_free_electrons_eV": 8.18, "least_unscreened_plasma_energy_over_polarisations_eV": 8.02, "polarisation_of_plasmon_and_onset": "none, as they are those of the mean ε", "lowest_plasmon_eV": 10.34, "interband_onset_eV": null, "reflectance_percent": {"450 nm": 72, "550 nm": 72, "633 nm": 74, "650 nm": 74}, "permittivity_at_633_nm": {"ε1": -17, "ε2": 17}, "dip_in_reflectance": {"wavelength_nm": 490, "reflectance_percent": 70}, "interband_ε2": {"0.5 eV": 52, "0.75 eV": 17, "1 eV": 8.8, "1.25 eV": 8.7, "1.5 eV": 13, "2 eV": 16, "3 eV": 8.1, "5 eV": 2.7}, "plasmonic_quality_−ε1/ε2_at_633_nm": 0.99, "colour_CIELAB": {"L*": 88, "a*": 2, "b*": 0, "C*": 2}, "sunlight_absorbed_by_an_opaque_piece_percent": 19, "daylight_through_a_10_nm_film_percent": 23, "width_of_hyperbolic_range_eV": 0.0, "absorption_of_a_small_sphere_in_water_um2_per_um3": {"400 to 700 nm": 13, "700 to 1350 nm": 2.7}, "mean_interband_ε2_from_800_to_2500_nm": 16}, "structure": {"cell": {"a": 4.213, "b": 7.111, "c": 12.585}, "sites": [["Mg", "2a", 0, 0, 0], ["Ag", "2d", 0.5, 0, 0.5], ["Ag", "4i", 0, 0, 0.3286], ["Ag", "4j", 0.5, 0, 0.1595], ["Zn", "4h", 0, 0.2368, 0.5], ["Zn", "8l", 0, 0.2575, 0.1695]], "relaxed_in": "r²SCAN", "starting_structure": "a calculated one from the Alexandria database"}, "ground_state": {"method": "r²SCAN", "program": "dft", "energy_above_hull_meV_per_atom": 42, "magnetic_order": "none"}, "notes_on_the_results": {"notes": ["The free electrons' plasma energy is 8.18 eV (8.4 along a, 8.0 along b and 8.1 along c). With the transitions between bands, the lowest plasmon lies at 10.34 eV, where the mean ε₁ rises through zero and ε₂, with the free electrons' part, is 1.5.", "Up to 8 eV, the mean ε₂ of the transitions between bands has a local peak of 18 at 1.8 eV. It is already over 1 at 0.3 eV, the lowest energy that is looked at, so no onset is given. A clear window, in which it stays under 1 just above the plasmon, is looked for only where the plasmon lies under 5 eV.", "Between 0.5 and 5 eV, a small sphere of it in water absorbs with its most prominent peak at 4.85 eV, where its cross-section for each volume is 186 μm² per μm³ and ε is −3.3 + 2.3i for the polarisation that absorbs most. The sphere's plasmon needs ε₁ near −3.5 and a small ε₂."]}, "run_times": {"this_property": ["r²SCAN single point with independent-particle optics (12 atoms, 324 k-points, 162-point k-mesh for the optics, 148 bands, k·p interpolation between the k-points): 3.4 min on 4 vCPUs (Intel Xeon)."]}}